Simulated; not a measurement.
{"formula": "CuMg6ZnO8", "space_group": "P4/mmm", "property": "relaxed structure and formation energy", "method": {"name": "r²SCAN+U (U = 3 eV on Cu)", "program": "dft", "known_error": "On oxides, oxysalts and halides of mono- and divalent Cu in our tests, each left out of the fit of its elements' energies, it missed measured formation enthalpies by 0.02 eV per atom on average. Its competing phases and elements may have used any of our builds. Put on one zero, their energies agreed within 0.13 meV per atom in nine of ten, but about one magnetic run in fifty ended in another state."}, "notes": ["A learned potential took the relaxation's first steps, and DFT finished it. No distortion of lower symmetry was looked for, except any that an order of spins or orbitals brings, so the crystal may be unstable against one.", "The hull is built from a list of measured and predicted phases of these elements, in the same method. Most of those were relaxed by a learned potential and then loosely by DFT, which in a few left the potential's cell as it was.", "The energies of the metals with a U, and of O₂, F₂ and Cl₂, each have a shift that is fitted to measured formation enthalpies.", "A label such as Mg1 counts that element's sites, in the structure's order.", "The relaxed crystal is itself among the listed phases, one from the Materials Project.", "In our tests on ten oxides and oxychlorides of divalent Cu, the gap in r²SCAN with a U missed measured ones by 0.4 eV on average, and was from 1.0 too narrow to 0.4 too wide.", "r²SCAN+U can choose the wrong magnetic order, or give one to a crystal that really has none."], "caution": "Some of these results are doubtful; see the notes after them.", "structure": {"cell": {"a": 4.25, "c": 8.308}, "sites": [["Cu", "1a", 0, 0, 0], ["Mg", "1b", 0, 0, 0.5], ["Mg", "1d", 0.5, 0.5, 0.5], ["Mg", "4i", 0, 0.5, 0.2459], ["Zn", "1c", 0.5, 0.5, 0], ["O", "2e", 0, 0.5, 0.5], ["O", "2f", 0, 0.5, 0], ["O", "2g", 0, 0, 0.2457], ["O", "2h", 0.5, 0.5, 0.2529]], "relaxed_in": "r²SCAN+U (U = 3 eV on Cu)", "before_relaxation": {"source": "a calculated one from the Alexandria database", "space_group": "P4/mmm", "cell": {"a": 4.268, "c": 8.523}, "sites": [["Cu", "1a", 0, 0, 0], ["Mg", "1b", 0, 0, 0.5], ["Mg", "1d", 0.5, 0.5, 0.5], ["Mg", "4i", 0, 0.5, 0.248], ["Zn", "1c", 0.5, 0.5, 0], ["O", "2e", 0, 0.5, 0.5], ["O", "2f", 0, 0.5, 0], ["O", "2g", 0, 0, 0.2514], ["O", "2h", 0.5, 0.5, 0.2527]]}}, "values": {"formation_energy_eV_per_atom": -2.561, "energy_above_hull_meV_per_atom": 39, "band_gap_eV": 0.49, "density_g_per_cm3": 4.46, "volume_Å3_per_atom": 9.38, "magnetic_order": "antiferromagnetic", "kind_of_order_is_decided_in_this_method": false, "net_moment_μB_per_formula_unit": 0.0, "dimensions_of_bonding": 3, "is_polar": false, "nearest_neighbours_Å": {"Cu–O": 2.04, "Mg–O": 2.04, "Zn–O": 2.1}, "neighbours": {"Cu": "6 O (2 at 2.04 and 4 at 2.13 Å) [CuO₆ octahedron]", "Mg1, Mg2 and Mg3": "6 O at 2.04 to 2.13 Å [MgO₆ octahedron]", "Zn": "6 O (2 at 2.10 and 4 at 2.13 Å) [ZnO₆ octahedron]", "O1": "6 Mg (2 at 2.11 and 4 at 2.13 Å)", "O2": "2 Mg at 2.04 Å, 2 Cu at 2.13 Å and 2 Zn at 2.13 Å", "O3": "1 Cu at 2.04 Å and 5 Mg (1 at 2.11 and 4 at 2.13 Å)", "O4": "5 Mg (1 at 2.05 and 4 at 2.13 Å) and 1 Zn at 2.10 Å"}, "shortest_distances_of_other_pairs_Å": {"Cu–Mg": 2.95, "Mg–Zn": 2.95, "Mg–Mg": 3.0, "Cu–Zn": 3.01}, "lowest_mixture_of_other_formulas": [{"formula": "MgO", "space_group": "Fm-3m", "share_of_atoms": 0.75, "formation_energy_eV_per_atom": -3.047, "structure_is_from": "the Materials Project"}, {"formula": "CuO", "space_group": "C2/c", "share_of_atoms": 0.125, "formation_energy_eV_per_atom": -0.813, "structure_is_from": "the Materials Project"}, {"formula": "ZnO", "space_group": "P6_3mc", "share_of_atoms": 0.125, "formation_energy_eV_per_atom": -1.71, "structure_is_from": "the Materials Project"}], "energy_above_that_mixture_meV_per_atom": 39}, "notes_on_the_results": {"notes": ["Through its 6 O, Cu shares edges with 8 Mg and 4 Zn, and corners with 4 Cu (Cu–O–Cu 180°) and 2 Mg. Through its 6 O, Mg1 shares edges with 12 Mg, and corners with 2 Cu and 4 Mg (Mg–O–Mg 180°). Through its 6 O, Mg2 shares edges with 12 Mg, and corners with 4 Mg (Mg–O–Mg 180°) and 2 Zn. Through its 6 O, Mg3 shares edges with 2 Cu, 8 Mg and 2 Zn, and corners with 6 Mg (Mg–O–Mg 177 to 180°). Through its 6 O, Zn shares edges with 4 Cu and 8 Mg, and corners with 2 Mg and 4 Zn (Zn–O–Zn 180°).", "The formation energy is relative to Cu's fitted energy, hcp Mg, hcp Zn and O₂'s fitted energy.", "Another structure of this formula, one from the Materials Project in space group P4/mmm too, lies 5 meV per atom below the crystal, which counts as a tie, and has nearly the same volume.", "The magnetic order is undecided, since the lowest states are too close to rank with confidence.", "Occupations of the d shells' natural orbitals, out of 1 for each spin, with U = 3 eV on Cu: Cu, majority 1.00 × 3, 0.99 × 2 and minority 1.00 × 3, 0.99, 0.33.", "The electrons with a U may settle in several states, and this is the lowest that a search found in this cell.", "Whether the band gap is direct is left open, since the calculated cell, of 32 atoms, is nearly 16 copies of a smaller one, whose bands it folds together."]}, "run_times": {"relaxation_and_ground_state": ["The learned potential PET-MAD, first guess at the structure, which DFT may not use (16 atoms): 13 s on 4 vCPUs (AMD EPYC).", "r²SCAN+U single point, 8 runs: from 5 s (16 atoms, 192 k-points, light settings) to 20 s (32 atoms, 24 k-points, spin-polarised, light settings) on 4 vCPUs (AMD EPYC), summing to 99 s.", "r²SCAN+U single point, 9 runs (spin-polarised): from 11 s (32 atoms, 100 k-points, light settings) to 47 s (32 atoms, 128 k-points, light settings) on 16 vCPUs (AMD EPYC), summing to 3.8 min.", "r²SCAN+U search for the lowest filling of the orbitals, 2 runs (spin-polarised, light settings): 12 s (16 atoms, 16 k-points) and 15 s (32 atoms, 12 k-points) on 4 vCPUs (AMD EPYC).", "r²SCAN+U single point (16 atoms, 64 k-points, spin-polarised): 9 s on 4 vCPUs (AMD EPYC).", "r²SCAN+U relaxation, 2 runs (spin-polarised): 26 s (16 atoms, 294 k-points, 8 steps) and 46 s (32 atoms, 64 k-points, 5 steps) on 16 vCPUs (AMD EPYC).", "r²SCAN+U relaxation (32 atoms, 75 k-points, spin-polarised, 7 steps): 1.7 min on 16 vCPUs (AMD EPYC).", "r²SCAN+U single point with band energies, 2 runs (32 atoms, 144 k-points, spin-polarised): 14 s (bands at 20 k-points) and 33 s (bands at 92 k-points) on 16 vCPUs (AMD EPYC).", "Together these used 2.1 vCPU-hours."]}}